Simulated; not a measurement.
{"series": "Core levels of the products of the adsorption of WCl5 on the metals, nitrides and oxides that meet in selective deposition", "what_changes": "the surface", "about": "These values are gathered from the members' own records, and the series may have further members that aren't given here. A pair of members is compared in the methods that have both. The methods disagree on it if two put it in opposite orders, each by more than any stated margin, and it's otherwise too close to tell if one is within that margin. Signs are counted likewise. A percentage is null where the mean size is within the margin. Agreement between methods doesn't show that they're right.", "quantities": [{"quantity": "W 4f7/2 binding energy from the Fermi level, in eV", "methods_and_checks": ["Plane-wave PAW DFT in VASP 6.6.1, as the difference of total energies with and without a core hole, corrected on a surface for the hole's periodic images. Each functional takes the same structure, which r²SCAN+rVV10 in our DFT code relaxed, mostly from a learned potential's proposal. Each element's binding energies are tied to one measured line, so the functionals' agreement on their size shows little, and it's their changes between members that test them. The runs have a frozen core, and on our test molecules r²SCAN's 2p shifts of Al, Si, P and S were on average 6 to 7% larger than all-electron PySCF's, by up to 0.6 eV, and some metals' were off by as large a share or more. A small shift whose initial- and final-state parts nearly cancel can be off by a larger one. A member with unlike atoms of an element gives the sort that its note names. Unless the quantity names an element, that atom can be of another element from one member to the next, as the one that binds comes first. Outside metals each face has its own zero, its vacuum level, so a change of binding energy between faces includes that of their potentials, and spectra wouldn't show it as it stands. Members can differ in their site and coverage, and their own records have the known errors."], "members": [{"member": "bare Ru(0001)", "note": "4f7/2 of W in Cl3W, bonded to 3 Cl, and to 3 Ru of the surface; its sort is unchecked against measurements", "r²SCAN": 32.06, "RPBE": 32.0, "PBEsol": 32.0}, {"member": "bare Mo(110)", "note": "4f7/2 of W in ClW, bonded to Cl, and to 4 Mo of the surface; its sort is unchecked against measurements", "r²SCAN": 30.94, "RPBE": 30.95, "PBEsol": 30.97}, {"member": "Mo(110), with half a layer of O in threefold hollows (2×1)", "note": "4f7/2 of W in Cl4W, bonded to 4 Cl, and to 2 O of the surface; its own record has a doubt; its sort is unchecked against measurements", "r²SCAN": 32.74, "RPBE": 32.76, "PBEsol": 32.79}, {"member": "bare W(110)", "note": "4f7/2 of W in Cl3W, bonded to 3 Cl, and to 3 W of the surface; its sort is unchecked against measurements", "r²SCAN": 31.43, "RPBE": 31.4, "PBEsol": 31.41}], "agreement": {"margin": 0.1, "all methods": {"on_each_member's_sign": {"agree": 4, "disagree": 0}, "on_each_pair's_order": {"agree": 6, "disagree": 0}}, "RPBE against r²SCAN": {"on_each_member's_sign": {"agree": 4, "disagree": 0}, "on_each_pair's_order": {"agree": 6, "disagree": 0}, "mean_difference": -0.015, "mean_absolute_difference_as_percent_of_the_mean_size": 0.1, "mean_absolute_difference_in_changes_between_members_as_percent_of_their_mean_size": 4.6}, "PBEsol against r²SCAN": {"on_each_member's_sign": {"agree": 4, "disagree": 0}, "on_each_pair's_order": {"agree": 6, "disagree": 0}, "mean_difference": 0.0, "mean_absolute_difference_as_percent_of_the_mean_size": 0.1, "mean_absolute_difference_in_changes_between_members_as_percent_of_their_mean_size": 6.3}}}, {"quantity": "Cl 2p3/2 binding energy from the Fermi level, in eV", "methods_and_checks": ["Plane-wave PAW DFT in VASP 6.6.1, as the difference of total energies with and without a core hole, corrected on a surface for the hole's periodic images. Each functional takes the same structure, which r²SCAN+rVV10 in our DFT code relaxed, mostly from a learned potential's proposal. Each element's binding energies are tied to one measured line, so the functionals' agreement on their size shows little, and it's their changes between members that test them. The runs have a frozen core, and on our test molecules r²SCAN's 2p shifts of Al, Si, P and S were on average 6 to 7% larger than all-electron PySCF's, by up to 0.6 eV, and some metals' were off by as large a share or more. A small shift whose initial- and final-state parts nearly cancel can be off by a larger one. A member with unlike atoms of an element gives the sort that its note names. Unless the quantity names an element, that atom can be of another element from one member to the next, as the one that binds comes first. Outside metals each face has its own zero, its vacuum level, so a change of binding energy between faces includes that of their potentials, and spectra wouldn't show it as it stands. Members can differ in their site and coverage, and their own records have the known errors."], "members": [{"member": "bare Ru(0001)", "note": "2p3/2 of Cl, bonded to 3 Ru of the surface; its sort is unchecked against measurements", "r²SCAN": 198.78, "RPBE": 198.86, "PBEsol": 198.92}, {"member": "bare Mo(110)", "note": "2p3/2 of Cl, bonded to 3 Mo of the surface; its sort is unchecked against measurements", "r²SCAN": 199.36, "RPBE": 199.4, "PBEsol": 199.45}, {"member": "Mo(110), with half a layer of O in threefold hollows (2×1)", "note": "2p3/2 of Cl, bonded to 3 Mo of the surface; its sort is unchecked against measurements", "r²SCAN": 198.87, "RPBE": 198.94, "PBEsol": 199.0}, {"member": "bare W(110)", "note": "2p3/2 of Cl, bonded to 3 W of the surface; its sort is unchecked against measurements", "r²SCAN": 199.5, "RPBE": 199.54, "PBEsol": 199.57}], "agreement": {"margin": 0.1, "all methods": {"on_each_member's_sign": {"agree": 4, "disagree": 0}, "on_each_pair's_order": {"agree": 5, "disagree": 0, "too_close_to_tell": 1}}, "RPBE against r²SCAN": {"on_each_member's_sign": {"agree": 4, "disagree": 0}, "on_each_pair's_order": {"agree": 5, "disagree": 0, "too_close_to_tell": 1}, "mean_difference": 0.0575, "mean_absolute_difference_as_percent_of_the_mean_size": 0.0, "mean_absolute_difference_in_changes_between_members_as_percent_of_their_mean_size": 5.7}, "PBEsol against r²SCAN": {"on_each_member's_sign": {"agree": 4, "disagree": 0}, "on_each_pair's_order": {"agree": 5, "disagree": 0, "too_close_to_tell": 1}, "mean_difference": 0.107, "mean_absolute_difference_as_percent_of_the_mean_size": 0.1, "mean_absolute_difference_in_changes_between_members_as_percent_of_their_mean_size": 9.4}}}, {"quantity": "shift from the substrate's own line, of a surface atom that the species has changed, in eV", "methods_and_checks": ["Plane-wave PAW DFT in VASP 6.6.1, as the difference of total energies with and without a core hole, corrected on a surface for the hole's periodic images. Each functional takes the same structure, which r²SCAN+rVV10 in our DFT code relaxed, mostly from a learned potential's proposal. Each element's binding energies are tied to one measured line, so the functionals' agreement on their size shows little, and it's their changes between members that test them. The runs have a frozen core, and on our test molecules r²SCAN's 2p shifts of Al, Si, P and S were on average 6 to 7% larger than all-electron PySCF's, by up to 0.6 eV, and some metals' were off by as large a share or more. A small shift whose initial- and final-state parts nearly cancel can be off by a larger one. A member with unlike atoms of an element gives the sort that its note names. Unless the quantity names an element, that atom can be of another element from one member to the next, as the one that binds comes first. Outside metals each face has its own zero, its vacuum level, so a change of binding energy between faces includes that of their potentials, and spectra wouldn't show it as it stands. Members can differ in their site and coverage, and their own records have the known errors."], "members": [{"member": "bare Ru(0001)", "note": "3d5/2 of surface Ru bonded to 9 Ru, and to W of the species; its sort is unchecked against measurements", "r²SCAN": -0.01, "RPBE": -0.04, "PBEsol": -0.05}, {"member": "bare Mo(110)", "note": "3d5/2 of surface Mo bonded to 10 Mo, and to W of the species; its sort is unchecked against measurements", "r²SCAN": -0.42, "RPBE": -0.42, "PBEsol": -0.43}, {"member": "Mo(110), with half a layer of O in threefold hollows (2×1)", "note": "3d5/2 of surface Mo bonded to O and 10 Mo, and to Cl of the species; its sort is unchecked against measurements", "r²SCAN": 0.2, "RPBE": 0.15, "PBEsol": 0.15}, {"member": "bare W(110)", "note": "4f7/2 of surface W bonded to 10 W, and to Cl of the species; its sort is unchecked against measurements", "r²SCAN": -0.19, "RPBE": -0.19, "PBEsol": -0.18}], "agreement": {"margin": 0.1, "all methods": {"on_each_member's_sign": {"agree": 3, "disagree": 0, "too_close_to_tell": 1}, "on_each_pair's_order": {"agree": 6, "disagree": 0}}, "RPBE against r²SCAN": {"on_each_member's_sign": {"agree": 3, "disagree": 0, "too_close_to_tell": 1}, "on_each_pair's_order": {"agree": 6, "disagree": 0}, "mean_difference": -0.02, "mean_absolute_difference_as_percent_of_the_mean_size": 9.8, "mean_absolute_difference_in_changes_between_members_as_percent_of_their_mean_size": 8.8}, "PBEsol against r²SCAN": {"on_each_member's_sign": {"agree": 3, "disagree": 0, "too_close_to_tell": 1}, "on_each_pair's_order": {"agree": 6, "disagree": 0}, "mean_difference": -0.0225, "mean_absolute_difference_as_percent_of_the_mean_size": 13.4, "mean_absolute_difference_in_changes_between_members_as_percent_of_their_mean_size": 10.3}}}]}